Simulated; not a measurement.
{"formula": "Cd2BeO3", "space_group": "Cmc2_1", "property": "Seebeck coefficient against doping and temperature", "of": {"carriers": "holes"}, "method": {"name": "Boltzmann equation at a constant relaxation time, on HSE06's bands with spin–orbit coupling, as our own script fitted them to its levels and r²SCAN's", "program": "The DFT code and BoltzTraP2 26.3.1", "known_error": "In our only tests with gaps over 1 eV in r²SCAN, on three oxides and TiCoSb, whose gaps reach 2.2 eV, it fell short of all 14 measured coefficients, typically by a third."}, "notes": ["BoltzTraP2 interpolated the bands from 343 k-points that symmetry leaves distinct, and misses further points near the edges by about 1 meV.", "Each mass is that of one parabolic band with as many holes and the same conductivity or Seebeck coefficient.", "The values without an axis are for grains of all orientations side by side.", "While one sign of carrier conducts, the coefficient depends on how the relaxation time changes with energy, and not on its length. The second set of values has scattering in proportion to the density of states, which in doped crystals missed measurements by more, nearly always falling short, and sometimes had the wrong sign.", "Doping only moves the Fermi level in the static crystal's bands, which is crude at 10²¹ per cm³. Phonon drag and polarons are left out, and whether the crystal can be so doped or so heated isn't calculated.", "The remaining notes are on the crystal's structure and ground state.", "The gap of an oxide of Zn, Cd, In or tetravalent Sn in r²SCAN is often half the real one."], "caution": "Some of these results are doubtful; see the notes after them.", "values": {"net_doping_per_cm3": [1e+18, 1e+19, 1e+20, 1e+21], "seebeck_coefficient_microvolt_per_K": {"300 K": [670, 473, 280, 114], "600 K": [756, 558, 361, 170], "900 K": [798, 600, 402, 206]}, "seebeck_coefficient_with_scattering_by_density_of_states_microvolt_per_K": {"300 K": [601, 403, 214, 88], "600 K": [708, 510, 314, 137], "900 K": [755, 556, 359, 167]}, "seebeck_coefficient_by_axis_microvolt_per_K": {"a": {"300 K": [636, 439, 246, 90], "600 K": [745, 547, 352, 180], "900 K": [834, 636, 440, 259]}, "b": {"300 K": [678, 480, 287, 117], "600 K": [761, 562, 365, 171], "900 K": [798, 599, 401, 204]}, "c": {"300 K": [671, 473, 280, 114], "600 K": [756, 558, 360, 168], "900 K": [795, 597, 399, 203]}}, "conductivity_over_relaxation_time_1e18_per_ohm_m_s": {"300 K": [0.019, 0.19, 1.9, 18], "600 K": [0.018, 0.18, 1.8, 17], "900 K": [0.016, 0.16, 1.6, 15]}, "conductivity_over_relaxation_time_by_axis_1e18_per_ohm_m_s": {"a": {"300 K": [0.004, 0.04, 0.38, 2.7], "600 K": [0.0029, 0.029, 0.29, 2.5], "900 K": [0.0027, 0.027, 0.27, 2.7]}, "b": {"300 K": [0.014, 0.14, 1.4, 14], "600 K": [0.013, 0.13, 1.3, 13], "900 K": [0.012, 0.12, 1.2, 11]}, "c": {"300 K": [0.04, 0.4, 4.0, 38], "600 K": [0.037, 0.37, 3.7, 35], "900 K": [0.033, 0.33, 3.2, 31]}}, "fermi_level_below_the_valence_band_top_eV": {"300 K": [-0.13, -0.07, -0.01, 0.08], "600 K": [-0.33, -0.21, -0.09, 0.06], "900 K": [-0.54, -0.36, -0.18, 0.02]}, "conductivity_mass_in_electron_masses": {"300 K": [1.5, 1.5, 1.5, 1.6], "600 K": [1.6, 1.6, 1.6, 1.7], "900 K": [1.8, 1.8, 1.8, 1.9]}, "seebeck_mass_in_electron_masses": {"300 K": [3.9, 4.0, 4.0, 4.2], "600 K": [3.8, 3.8, 3.8, 3.7], "900 K": [3.5, 3.5, 3.5, 3.4]}, "highest_power_factor_over_relaxation_time_1e10_W_per_m_K2_s": {"300 K": 24, "600 K": 49, "900 K": 63}, "doping_at_that_power_factor_per_cm3": {"300 K": 7e+20, "600 K": 1e+21, "900 K": 1e+21}, "seebeck_coefficient_at_that_power_factor_microvolt_per_K": {"300 K": 139, "600 K": 170, "900 K": 206}, "gap_of_these_bands_eV": 2.15}, "structure": {"cell": {"a": 10.066, "b": 5.78, "c": 4.972}, "sites": [["Cd", "8b", 0.1554, 0.186, 0], ["Be", "4a", 0, 0.3484, 0.4795], ["O", "4a", 0, 0.4127, 0.1562], ["O", "8b", 0.1367, 0.1936, 0.5453]], "relaxed_in": "r²SCAN", "starting_structure": "a calculated one from the Alexandria database"}, "ground_state": {"method": "r²SCAN", "program": "dft", "energy_above_hull_meV_per_atom": 82, "magnetic_order": "none"}, "notes_on_the_results": {"notes": ["The bands are r²SCAN's, corrected by a fit to HSE06's own levels at 42 k-points. Near the edges the fit misses a point that is left out of it by about 2 meV, on average.", "The bands have a gap of 2.15 eV, against a gap of 1.19 eV in r²SCAN with spin–orbit coupling.", "Within 0.3 eV of their top, the valence bands have maxima at the zone-boundary point k = (0, 0, 0.5) (one valley, shared by 2 bands) and at Γ (one valley, 0.25 eV lower). Here k is in the reciprocal axes of the conventional cell. Valleys with a barrier of under 15 meV between them count as one.", "The highest power factor is sought among the dopings of 10¹⁷ to 10²¹ per cm³ that give the coefficient the carriers' own sign, and leave the Fermi level within 0.5 eV of the gap. At 600 and 900 K it is still rising at one of those limits."]}, "run_times": {"this_property": ["r²SCAN+SOC single point with band energies, 7 runs (12 atoms, 72 k-points): from 13 s (bands at 23 k-points) to 24 s (bands at 83 k-points) on 16 vCPUs, summing to 2.0 min.", "Gaussian-process model of a hybrid's correction to the bands, 3 runs: 2 to 3 s each on 4 vCPUs (AMD EPYC), summing to 8 s.", "HSE06+SOC single point with band energies, 2 runs (12 atoms, 36 k-points, light settings): 58 s (bands at 18 k-points) and 69 s (bands at 12 k-points) on 16 vCPUs (AMD EPYC).", "BoltzTraP2, band interpolation and Boltzmann transport (12 atoms, 14 bands, 343 irreducible k-points): 6 s on 4 vCPUs (AMD EPYC).", "BoltzTraP2, band interpolation and search for valleys (12 atoms, 14 bands, 343 irreducible k-points): 3 s on 4 vCPUs (AMD EPYC).", "Together these used 67 vCPU-minutes."]}}